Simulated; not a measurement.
{"property": "hyperfine couplings of a paramagnetic defect, as ESR and ENDOR would see them", "host": "silicon", "formula": "Si", "defect": "Sn on a site of Si next to Zn on a site of Si", "symbol": "Sn_Si–Zn_Si", "charge": -1, "spin_S": "1/2", "method": "Every coupling is calculated by DFT, and not measured, in the plane-wave PAW program VASP 6.6.1 (a patched build), with the tensors as in Szász, Hornos, Marsman and Gali (Phys. Rev. B 88, 075202). Each is under its method's name: the screened hybrid HSE06; DD-PBE0, an unscreened hybrid with a share of 1/ε∞ = 0.089 of exact exchange (with ε∞ from HSE06 in our DFT code); the meta-GGA r²SCAN; or the GGA PBEsol. With less exact exchange a trapped carrier tends to spread further. The cell has 216 sites, on r²SCAN's lattice from our DFT code, with the Γ point alone, a cutoff of 400 eV and the PAW files Si_GW, Sn_d_GW and Zn_GW. The starting structure and the spin came from an earlier search over sites, shapes and spins, in r²SCAN and HSE06 in our DFT code. HSE06 relaxed it at that spin, aiming at forces under 0.05 eV/Å. Each method was then made self-consistent at that one structure and spin, from HSE06's orbitals. To show the one k-point's error, which is probably smaller in the hybrids, PBEsol was also run on a 2×2×2 Monkhorst–Pack mesh. It leaves out the frozen core's polarisation at Si, Sn and Zn. The calculation is scalar-relativistic, with no spin–orbit coupling, and so has no g shift and no orbital term. It has no vibrations either. Nuclear spins, moments and abundances are from EasySpin's table, after Stone (IAEA INDC(NDS)-0658 and 0650). For Zn the quadrupole moment is from Stone's later table (INDC(NDS)-0833).", "lab_check": "For nuclei other than transition-metal guests' own, the method passed its check against 73 measured couplings of 45 centres: HSE06's median error in a coupling's size was 7%, with 65 within 30%. DD-PBE0's was 7%, r²SCAN's 10% and PBEsol's 19%. HSE06's median error in 16 measured quadrupole couplings' sizes was 8%, and 58 of 71 centres had the point group of their source's model. Signs weren't checked, and many of the measured values were read from abstracts or from others' tables. Another 8 measured centres have no finished calculation.", "known_error": "In tests in HSE06 on a few centres, the largest coupling of the atom with the most spin changed by up to 7% in a cell twice as large (5 centres, in SiC, AlN, Si₃N₄ and HfO₂), by up to 3% with a higher cutoff and finer grids (9 centres), and by under 1% when relaxed further (10). In the first two of those tests, weaker couplings changed by up to 11% and 6%. All of those were at the Γ point. For five more centres in smaller cells of InGaZnO₄, In₂O₃ and ZnO, three of them at a mean-value point, the higher cutoff and finer grids changed none by over 4%. In narrower gaps the spin reaches further, and the errors are larger: for Se⁺ in Si, in PBEsol, 512 sites on a mesh changed the nearest Si's coupling by about 20%, and a weaker one by over a factor of two. Each PAW file was tested on a few small radicals or free ions, against all-electron X2C in PySCF in the same functional, with the coupling's operator by our own code. Each isotope below has VASP's error in a for the worst test with s-like spin, and for the worst with pure p or d spin, whose a comes from polarisation alone, where there was such a test. Those errors are percentages of the all-electron HSE06 value, and a positive one lies on the side away from zero. With p or d spin, much of r²SCAN's and PBEsol's difference from HSE06 in a is this error in the core's treatment, so b and the atoms' spins compare the functionals more fairly. The field gradients weren't tested in that way. Quadrupole couplings of B, Zn, Ga, Ge and In may be somewhat off. Searching 61 defects again, with three times the random moves, found a lower state at 7 of their 183 stable charges (4%).", "definitions": "Couplings are for H = S·A·I, with the state's whole spin S, and include the sign of the isotope's magnetic moment. The isotropic part a is the contact term. The axial part b is half of the dipolar principal value of largest size, so an axial tensor has a + 2b along its axis and a − b across it. At g = 2, 28.0 MHz splits a line by 1 mT. Vzz is the electric field gradient's principal value of largest size, and η is |Vxx − Vyy|/|Vzz|. In the methods other than HSE06, b and Vzz are from the principal values whose axes lie nearest to HSE06's. An atom's spin is the net spin, in electrons, of all the space that is nearer to it than to any other atom, so a vacancy's is shared among its neighbours. The parts by angular momentum are those within its PAW sphere, which misses much of a diffuse orbital and can take in some of a neighbour's. Places are in Å from the defect's middle. They and the axes are in the Cartesian frame of the primitive cell below. A small v is a vacancy.", "notes": ["In PBEsol on the mesh a level is partly filled, or a filled one lies above an empty one, so there the state isn't a gapped ground state at this spin."], "structure_in_HSE06": {"in_words": "One Sn lies on a 4-fold site of Si, with 3 Si at 2.53 to 2.54 Å and 1 Zn at 2.66 Å. One Zn lies 0.35 Å from a 4-fold site of Si, with 3 Si at 2.33 to 2.34 Å and 1 Sn at 2.66 Å. Those two atoms are 2.66 Å apart.", "atoms_as_element_x_y_z_spin": ["Sn -0.77 0.76 0.77 0.31", "Zn 0.77 -0.76 -0.77 0.15", "Si 1.95 0.86 -1.95 0.03", "Si 1.95 -1.93 0.87 0.03", "Si -0.87 -1.94 -1.95 0.03", "Si -2.24 -0.68 2.24 0.04", "Si 0.69 2.24 2.23 0.04", "Si -2.23 2.24 -0.69 0.04"]}, "spin_on_all_atoms_by_element": {"HSE06": {"Si": 0.54, "Sn": 0.31, "Zn": 0.15}, "DD-PBE0": {"Si": 0.59, "Sn": 0.27, "Zn": 0.14}, "r²SCAN": {"Si": 0.57, "Sn": 0.28, "Zn": 0.14}, "PBEsol": {"Si": 0.65, "Sn": 0.23, "Zn": 0.12}, "PBEsol on the mesh": {"Si": 0.64, "Sn": 0.23, "Zn": 0.13}}, "isotopes": {"¹¹⁹Sn": {"I": "1/2", "γ/2π_MHz/T": -15.966, "natural_abundance_percent": 8.59, "tests_on_radicals": {"with s-like spin": {"all_electron_a_in_HSE06_MHz": -4108, "VASP's_error_percent": {"HSE06": -2, "r²SCAN": -3, "PBEsol": 4}}, "with pure p spin": {"all_electron_a_in_HSE06_MHz": -1134, "VASP's_error_percent": {"HSE06": -9, "r²SCAN": -22, "PBEsol": 8}}, "VASP's_error_in_b_in_HSE06_percent": 0}}, "⁶⁷Zn": {"I": "5/2", "γ/2π_MHz/T": 2.669, "Q_barn": 0.122, "natural_abundance_percent": 4.1, "tests_on_radicals": {"with s-like spin": {"all_electron_a_in_HSE06_MHz": 577, "VASP's_error_percent": {"HSE06": -2, "r²SCAN": -1, "PBEsol": 0}}, "VASP's_error_in_b_in_HSE06_percent": 3}}, "²⁹Si": {"I": "1/2", "γ/2π_MHz/T": -8.465, "natural_abundance_percent": 4.6832, "tests_on_radicals": {"with s-like spin": {"all_electron_a_in_HSE06_MHz": -416, "VASP's_error_percent": {"HSE06": 1, "r²SCAN": -5, "PBEsol": 2}}, "with pure p spin": {"all_electron_a_in_HSE06_MHz": -145, "VASP's_error_percent": {"HSE06": 3, "r²SCAN": -15, "PBEsol": 8}}, "VASP's_error_in_b_in_HSE06_percent": -1}}}, "about_the_shells": "No symmetry was imposed on the runs. The approximate point group has those of the crystal's operations that keep the nearby atoms within 0.07 Å (0.2 Å in a flexible network, if its bonds match), and the main spins and their couplings within 15%, in HSE06 or on a mesh if one was run. Spins and tensors are averaged over it, since the supercell and its k-point often have less symmetry than the defect. Where they split like nuclei by more than that, the group found is too low. A shell is the nuclei of one element that lie about as far from the defect's middle and whose principal values match within about 5% of the largest, by symmetry or by chance. Its values are their mean, and its place, neighbours and axis are those of one of them. Only the defect's own atoms, those with the most spin and the most strongly coupled are given, and none that lies nearly as close to the defect's image in the next cell. The values are for one frozen structure, whose spin can be gathered on fewer atoms than ESR finds. A real centre that hops or tunnels between like distortions shows their average, and one on another of the host's sites may differ.", "approximate_point_group": "C3v", "shells": [{"nucleus": "¹¹⁹Sn", "count": 1, "role": "the defect's own and the one with the most spin in HSE06", "place_Å": "-0.77 0.76 0.77", "neighbours": "3 Si at 2.53 to 2.54 Å and 1 Zn at 2.66 Å", "spin_on_each_atom": {"HSE06": 0.306, "DD-PBE0": 0.27, "r²SCAN": 0.283, "PBEsol": 0.228, "PBEsol on the mesh": 0.235}, "spin_in_its_sphere_in_HSE06": {"s": 0.037, "p": 0.187, "d": 0.001}, "isotropic_a_MHz": {"HSE06": -1482, "DD-PBE0": -1304, "r²SCAN": -1320, "PBEsol": -1228, "PBEsol on the mesh": -1172}, "axial_b_MHz": {"HSE06": -324, "DD-PBE0": -287, "r²SCAN": -298, "PBEsol": -242, "PBEsol on the mesh": -249}, "principal_values_in_HSE06_MHz": [-2129, -1158, -1158], "axis_of_b_in_HSE06": "0.58 -0.58 -0.58"}, {"nucleus": "⁶⁷Zn", "count": 1, "role": "the defect's own", "place_Å": "0.77 -0.76 -0.77", "from_the_nearest_atom_with_the_most_spin_Å": 2.66, "neighbours": "3 Si at 2.33 to 2.34 Å and 1 Sn at 2.66 Å", "spin_on_each_atom": {"HSE06": 0.153, "DD-PBE0": 0.141, "r²SCAN": 0.143, "PBEsol": 0.122, "PBEsol on the mesh": 0.129}, "spin_in_its_sphere_in_HSE06": {"s": 0.003, "p": 0.057, "d": 0.009}, "isotropic_a_MHz": {"HSE06": 7.93, "DD-PBE0": 11.5, "r²SCAN": 8.59, "PBEsol": 15.9, "PBEsol on the mesh": 16.6}, "axial_b_MHz": {"HSE06": 10.1, "DD-PBE0": 9.61, "r²SCAN": 9.99, "PBEsol": 8.49, "PBEsol on the mesh": 8.75}, "principal_values_in_HSE06_MHz": [28.2, -2.18, -2.18], "axis_of_b_in_HSE06": "0.58 -0.58 -0.58", "quadrupole_coupling_eQVzz/h_MHz": {"HSE06": 35.4, "DD-PBE0": 33.6, "r²SCAN": 34.1, "PBEsol": 31.2, "PBEsol on the mesh": 31.6}, "η_in_HSE06": 0.0}, {"nucleus": "²⁹Si", "count": 3, "place_Å": "3.29 -0.52 -3.29", "from_the_nearest_atom_with_the_most_spin_Å": 5.89, "neighbours": "4 Si at 2.35 to 2.36 Å", "spin_on_each_atom": {"HSE06": 0.03, "DD-PBE0": 0.03, "r²SCAN": 0.031, "PBEsol": 0.03, "PBEsol on the mesh": 0.031}, "spin_in_its_sphere_in_HSE06": {"s": 0.002, "p": 0.011, "d": 0.001}, "isotropic_a_MHz": {"HSE06": -19.2, "DD-PBE0": -17.5, "r²SCAN": -21.6, "PBEsol": -16.2, "PBEsol on the mesh": -20.9}, "axial_b_MHz": {"HSE06": -3.92, "DD-PBE0": -3.97, "r²SCAN": -4.04, "PBEsol": -3.89, "PBEsol on the mesh": -3.73}, "principal_values_in_HSE06_MHz": [-27.1, -15.6, -15.0], "axis_of_b_in_HSE06": "0.58 -0.57 -0.58"}, {"nucleus": "²⁹Si", "count": 3, "place_Å": "-3.53 3.53 0.78", "from_the_nearest_atom_with_the_most_spin_Å": 3.91, "neighbours": "4 Si at 2.35 to 2.36 Å", "spin_on_each_atom": {"HSE06": 0.029, "DD-PBE0": 0.029, "r²SCAN": 0.029, "PBEsol": 0.028, "PBEsol on the mesh": 0.029}, "spin_in_its_sphere_in_HSE06": {"s": 0.002, "p": 0.011, "d": 0.001}, "isotropic_a_MHz": {"HSE06": -15.4, "DD-PBE0": -13.6, "r²SCAN": -17.4, "PBEsol": -12.0, "PBEsol on the mesh": -16.7}, "axial_b_MHz": {"HSE06": -3.72, "DD-PBE0": -3.73, "r²SCAN": -3.78, "PBEsol": -3.57, "PBEsol on the mesh": -3.49}, "principal_values_in_HSE06_MHz": [-22.9, -12.0, -11.4], "axis_of_b_in_HSE06": "0.59 -0.59 -0.56"}, {"nucleus": "²⁹Si", "count": 3, "place_Å": "1.95 -1.93 0.87", "from_the_nearest_atom_with_the_most_spin_Å": 3.83, "neighbours": "1 Zn at 2.33 Å and 3 Si at 2.33 to 2.35 Å", "spin_on_each_atom": {"HSE06": 0.03, "DD-PBE0": 0.03, "r²SCAN": 0.029, "PBEsol": 0.03, "PBEsol on the mesh": 0.03}, "spin_in_its_sphere_in_HSE06": {"s": 0.001, "p": 0.01, "d": 0.002}, "isotropic_a_MHz": {"HSE06": -8.06, "DD-PBE0": -6.06, "r²SCAN": -10.9, "PBEsol": -4.97, "PBEsol on the mesh": -6.81}, "axial_b_MHz": {"HSE06": -3.34, "DD-PBE0": -3.35, "r²SCAN": -3.26, "PBEsol": -3.33, "PBEsol on the mesh": -3.15}, "principal_values_in_HSE06_MHz": [-14.7, -4.93, -4.52], "axis_of_b_in_HSE06": "0.68 -0.68 0.28"}, {"nucleus": "²⁹Si", "count": 3, "place_Å": "4.66 -4.65 0.79", "from_the_nearest_atom_with_the_most_spin_Å": 7.67, "neighbours": "4 Si at 2.35 to 2.36 Å", "spin_on_each_atom": {"HSE06": 0.013, "DD-PBE0": 0.014, "r²SCAN": 0.014, "PBEsol": 0.014, "PBEsol on the mesh": 0.014}, "spin_in_its_sphere_in_HSE06": {"s": 0.001, "p": 0.005}, "isotropic_a_MHz": {"HSE06": -9.13, "DD-PBE0": -8.57, "r²SCAN": -10.6, "PBEsol": -8.26, "PBEsol on the mesh": -11.0}, "axial_b_MHz": {"HSE06": -1.77, "DD-PBE0": -1.8, "r²SCAN": -1.83, "PBEsol": -1.78, "PBEsol on the mesh": -1.6}, "principal_values_in_HSE06_MHz": [-12.7, -7.49, -7.21], "axis_of_b_in_HSE06": "0.64 -0.64 0.42"}, {"nucleus": "²⁹Si", "count": 3, "place_Å": "-4.89 4.90 -0.57", "from_the_nearest_atom_with_the_most_spin_Å": 5.99, "neighbours": "4 Si at 2.35 to 2.36 Å", "spin_on_each_atom": {"HSE06": 0.013, "DD-PBE0": 0.013, "r²SCAN": 0.013, "PBEsol": 0.013, "PBEsol on the mesh": 0.014}, "spin_in_its_sphere_in_HSE06": {"s": 0.001, "p": 0.005, "d": 0.001}, "isotropic_a_MHz": {"HSE06": -8.4, "DD-PBE0": -8.09, "r²SCAN": -9.63, "PBEsol": -8.48, "PBEsol on the mesh": -10.2}, "axial_b_MHz": {"HSE06": -1.73, "DD-PBE0": -1.74, "r²SCAN": -1.75, "PBEsol": -1.67, "PBEsol on the mesh": -1.51}, "principal_values_in_HSE06_MHz": [-11.9, -6.84, -6.51], "axis_of_b_in_HSE06": "0.64 -0.64 0.42"}, {"nucleus": "²⁹Si", "count": 3, "place_Å": "-2.24 -0.68 2.24", "from_the_nearest_atom_with_the_most_spin_Å": 2.53, "neighbours": "3 Si at 2.34 to 2.35 Å and 1 Sn at 2.53 Å", "spin_on_each_atom": {"HSE06": 0.035, "DD-PBE0": 0.035, "r²SCAN": 0.033, "PBEsol": 0.034, "PBEsol on the mesh": 0.034}, "spin_in_its_sphere_in_HSE06": {"p": 0.01, "d": 0.003}, "isotropic_a_MHz": {"HSE06": -3.9, "DD-PBE0": -3.91, "r²SCAN": -6.61, "PBEsol": -4.22, "PBEsol on the mesh": -5.97}, "axial_b_MHz": {"HSE06": -3.69, "DD-PBE0": -3.71, "r²SCAN": -3.58, "PBEsol": -3.61, "PBEsol on the mesh": -3.33}, "principal_values_in_HSE06_MHz": [-11.3, -0.76, 0.34], "axis_of_b_in_HSE06": "0.69 0.21 -0.69"}], "agreement_between_methods": {"about": "Each is against HSE06. The overlap is 1 − Σ|s − s′|/Σ(|s| + |s′|) over all atoms, and is 1 where their spins are the same. The counts and the mean are over the shells above that have a principal value of 5 MHz or more in HSE06, and the mean is of the changes' sizes, in the principal value whose axis lies nearest to that of HSE06's largest.", "DD-PBE0": {"overlap_of_the_atoms'_spins": 0.95, "shells_with_the_same_sign_of_a": "8 of 8", "same_strongest_shell": true, "mean_change_in_the_largest_principal_value_percent": 7}, "r²SCAN": {"overlap_of_the_atoms'_spins": 0.96, "shells_with_the_same_sign_of_a": "8 of 8", "same_strongest_shell": true, "mean_change_in_the_largest_principal_value_percent": 12}, "PBEsol": {"overlap_of_the_atoms'_spins": 0.89, "shells_with_the_same_sign_of_a": "8 of 8", "same_strongest_shell": true, "mean_change_in_the_largest_principal_value_percent": 12}}, "host_crystal": {"space_group": "Fd-3m", "primitive_cell_Å": ["0.0000 2.7221 -2.7221", "-2.7221 -2.7221 0.0000", "0.0000 2.7221 2.7221"], "supercell_matrix": [[-3, -6, -3], [-3, 0, 3], [-3, 0, -3]], "nearest_image_Å": 16.3}, "run_times": ["a rough start in PBEsol or PBEsol+U, an HSE06 relaxation, and the couplings in HSE06 and then in the three other methods, and in PBEsol on a mesh, in VASP (216 atoms): 4,071 s on 32 vCPUs (AMD EPYC)."]}